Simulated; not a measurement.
{"formula": "GaN", "crystal": "GaN", "space_group": "P6_3mc", "property": "how much a point defect lowers the lattice thermal conductivity", "of": {"defect": "a vacancy on Ga's site", "site": "2b (0.3333, 0.6667, 0)", "charge": -3, "unpaired_electrons": 0, "masses_amu": {"Ga": 69.7}, "1e20_per_cm3_as_percent_of_the_atoms": 0.11}, "series": ["Defects on Ga's site in GaN, at a charge of −3, as scatterers of heat", "A vacancy on Ga's site in GaN, at each charge, as a scatterer of heat", "A vacancy on Ga's site in different crystals, at a charge of −3, as a scatterer of heat"], "method": {"programs": "VASP 6.6.1 for the forces, phono3py 4.13 for three-phonon scattering and the Boltzmann equation, FourPhonon 1.3 for four-phonon scattering, and our own scripts for the sum over the three lowest branches, isotope scattering (by Tamura's formula), relaxations, force constants and T-matrix", "steps": ["The defect was relaxed in r²SCAN from only 3 starting structures, which ended within 0.01 eV of each other, and the lowest was kept, so a lower structure may have been missed. Its charge and spin were chosen to give a closed shell, and we haven't checked that this charge is the stable one at any Fermi level.", "It was relaxed in r²SCAN in supercells of 72 and 192 sites, and from r²SCAN's structure in HSE06 and in PBEsol in 72, each at that method's own lattice constants, in a uniform background charge. Since one k-point can distort a defect in the small supercell, r²SCAN relaxed it there with 3 symmetric ones, and the force that one alone then leaves was taken out of the other two methods' relaxations. Its distances and stretching constants are given for the large supercell in r²SCAN, and for the small one in the other two.", "In each of those, force constants were calculated for the first neighbours of the vacant site, and for any far-moved or spin-bearing atoms and their neighbours, by moves of ±0.02 Å, with symmetry used for equivalent atoms. In r²SCAN's small supercell that was done for the nearest 17 atoms, out to about the second neighbours, and every method takes the outer ones' part from there. HSE06 and PBEsol take the change from the small supercell to the large one from r²SCAN. Further out, to about 9 Å, the change in the force constants comes from the defect's strain and the pure crystal's third-order constants.", "Each phonon's rate of scattering is the T-matrix's, which holds to all orders for one defect in an endless crystal (after Mingo and others, 2010). It's averaged over the defect's orientations, multiplied by the concentration, and added to the phonon's other rates. A rate that is given for a frequency is a weighted mean over the phonons within about 12% of it, each scaled to it as the fourth power (or within about 20% and as the square, for the pure crystal's). So near a sharp resonance it can be far from the rate at that very frequency. Mass and bonds interfere, so their separate parts don't add up to the whole. A resonance here is a frequency at which one scattering channel's phase shift rises through an odd multiple of π/2, where that channel scatters as strongly as it can. It may be sharp or very broad, and is counted only if the shift goes on by at least 0.1π before it falls back. The shifts are found with the crystal's spectrum smoothed over about 0.2% of its highest frequency, so a resonance that needs a sharper feature of that spectrum, such as a flat band's edge, isn't counted. In 200 tests on coarser grids of frequencies and wavevectors, 96% gave the same result within 3%. In the others the lowest resonance moved by up to 60%, or was found on only one grid.", "The pure crystal was relaxed in each method, at 0 K and with no thermal expansion. HSE06's was relaxed in r²SCAN with the hybrid's change in the forces and stress added, as found in a supercell of 72 atoms.", "Its harmonic force constants come from moving each atom by ±0.02 Å, in r²SCAN in a supercell of 192 atoms. HSE06's and PBEsol's are those, plus the method's own difference from r²SCAN in 72 atoms. Each supercell has one k-point, away from Γ, and a cutoff of 420 eV. The dipoles' long-range part has VASP's Born charges in PBEsol, and the electronic permittivity in r²SCAN from our DFT code. It's multiplied by 1.05 in HSE06 and 0.91 in PBEsol, as fitted to their distant force constants.", "Its third- and fourth-order constants were fitted to the forces in small, randomly shaken supercells, in r²SCAN and in PBEsol. HSE06 has no fit of its own. It takes r²SCAN's, with the third order multiplied by 0.99, the ratio of the two methods' cubic forces in one shaken supercell.", "The conductivity is the lattice's alone, with three-phonon, four-phonon and natural isotope scattering, and is a mean over directions unless one is named. Relaxation times were summed over a mesh of 10,935 wavevectors, except in the three lowest branches, which our own script summed over 6,000 distinct ones that crowd towards Γ. There the three- and four-phonon rates are interpolated, with the three-phonon ones near Γ calculated on meshes two and four times as fine. For longer waves than were calculated, both are taken to fall as the square of the frequency. What the full solution of the Boltzmann equation adds to the relaxation times' result was taken from a mesh of 2,025 wavevectors, and the tunnelling between branches was added."], "known_error": "This method missed our pass mark against measurements at 300 K. For 11 impurities that give few free carriers, r²SCAN's added thermal resistivity is typically off by a factor of 1.6, either way, where the mark was 1.5. The worst three are off by 2.5 to 3, and the conductivity itself typically by 22%. Of 21 pairs of their samples that differ clearly, 15 are in the right order. A twelfth impurity gave no result. It's much worse for dopants that give free carriers. For five in Si, 3C-SiC and GaN, the measured added resistivity is typically four times r²SCAN's, and can be far more, probably because the carriers' own scattering is left out. So these values aren't those of a crystal with that many free carriers. The change in the force constants is cut off beyond the nearest atoms, in every method alike. Against r²SCAN's own forces for a frozen sound wave, on ten dopants, that put the bonds' part of the scattering off by about 10% in the middle of the acoustic band, and by a typical factor of 1.5 (2.7 at worst) at the lowest frequencies tested, either way. Against published calculations of 12 defects, r²SCAN's added resistivity is within 40% for nine. For three shallow dopants it's about two to four times smaller than theirs, which we haven't explained."}, "results": {"r²SCAN": {"mean_conductivity_at_300_K_without_free_carriers_W_per_m_K": {"pure": 236, "1e17 per cm³": 236, "1e18 per cm³": 229, "1e19 per cm³": 185, "1e20 per cm³": 86.1, "1e21 per cm³": 26.7}, "defects_per_cm3_that_lower_it_by": {"a tenth": 3.7e+18, "half": 4.7e+19}, "with_1e20_defects_per_cm3": {"fall_at_300_K_percent": 64, "added_thermal_resistivity_at_300_K_m_K_per_kW": 7.4, "other_conductivities_W_per_m_K": {"across c, at 300 K": {"pure": 234, "with_defects": 85.5}, "along c, at 300 K": {"pure": 241, "with_defects": 87.2}, "at 200 K": {"pure": 388, "with_defects": 117}, "at 400 K": {"pure": 169, "with_defects": 69.8}, "at 600 K": {"pure": 106, "with_defects": 52.2}, "with boundaries that limit free paths to 20 nm, at 300 K": {"pure": 21.3, "with_defects": 14.0}, "with boundaries that limit free paths to 100 nm, at 300 K": {"pure": 61.5, "with_defects": 26.9}, "with boundaries that limit free paths to 1000 nm, at 300 K": {"pure": 147, "with_defects": 47.8}}, "below_which_half_of_the_heat_is_carried_by_relaxation_times_at_300_K": {"frequency_THz": {"pure": 3.5}, "free_path_nm": {"pure": 350}}, "mean_scattering_rates_of_phonons_at_300_K_per_ns": {"1 THz": {"by_the_defects": 0.29, "in_the_pure_crystal": 1.3}, "1.5 THz": {"by_the_defects": 1.5, "in_the_pure_crystal": 2.2}, "2 THz": {"by_the_defects": 4.9, "in_the_pure_crystal": 3.9}, "3 THz": {"by_the_defects": 29, "in_the_pure_crystal": 12}, "4 THz": {"by_the_defects": 130, "in_the_pure_crystal": 30}, "6 THz": {"by_the_defects": 99, "in_the_pure_crystal": 27}}}, "lowest_resonance": {"frequency_THz": 4.1}, "the_neighbours_of_the_empty_site": [{"to": "3 N", "distance_Å": 2.11}, {"to": "1 N", "distance_Å": 2.17}], "Ga's_neighbours_in_the_pure_crystal": [{"to": "4 N", "distance_Å": 1.95, "stretching_constant_eV_per_Å2": 8.2}]}, "HSE06": {"mean_conductivity_at_300_K_without_free_carriers_W_per_m_K": {"pure": 234, "1e17 per cm³": 234, "1e18 per cm³": 228, "1e19 per cm³": 187, "1e20 per cm³": 89.3, "1e21 per cm³": 28.2}, "defects_per_cm3_that_lower_it_by": {"a tenth": 4.1e+18, "half": 5.2e+19}, "with_1e20_defects_per_cm3": {"fall_at_300_K_percent": 62, "added_thermal_resistivity_at_300_K_m_K_per_kW": 6.9, "other_conductivities_W_per_m_K": {"across c, at 300 K": {"pure": 235, "with_defects": 89.5}, "along c, at 300 K": {"pure": 234, "with_defects": 89.0}, "at 200 K": {"pure": 390, "with_defects": 122}, "at 400 K": {"pure": 167, "with_defects": 72.1}, "at 600 K": {"pure": 104, "with_defects": 53.5}, "with boundaries that limit free paths to 20 nm, at 300 K": {"pure": 21.5, "with_defects": 14.2}, "with boundaries that limit free paths to 100 nm, at 300 K": {"pure": 60.9, "with_defects": 27.2}, "with boundaries that limit free paths to 1000 nm, at 300 K": {"pure": 144, "with_defects": 48.5}}, "below_which_half_of_the_heat_is_carried_by_relaxation_times_at_300_K": {"frequency_THz": {"pure": 3.4}, "free_path_nm": {"pure": 370}}, "mean_scattering_rates_of_phonons_at_300_K_per_ns": {"1 THz": {"by_the_defects": 0.27, "in_the_pure_crystal": 1.2}, "1.5 THz": {"by_the_defects": 1.4, "in_the_pure_crystal": 2.1}, "2 THz": {"by_the_defects": 4.6, "in_the_pure_crystal": 3.9}, "3 THz": {"by_the_defects": 27, "in_the_pure_crystal": 12}, "4 THz": {"by_the_defects": 120, "in_the_pure_crystal": 30}, "6 THz": {"by_the_defects": 99, "in_the_pure_crystal": 29}}}, "lowest_resonance": {"frequency_THz": 4.2}, "the_neighbours_of_the_empty_site": [{"to": "3 N", "distance_Å": 2.1}, {"to": "1 N", "distance_Å": 2.17}], "Ga's_neighbours_in_the_pure_crystal": [{"to": "3 N", "distance_Å": 1.94, "stretching_constant_eV_per_Å2": 8.1}, {"to": "1 N", "distance_Å": 1.95, "stretching_constant_eV_per_Å2": 7.6}]}, "PBEsol": {"mean_conductivity_at_300_K_without_free_carriers_W_per_m_K": {"pure": 221, "1e17 per cm³": 220, "1e18 per cm³": 214, "1e19 per cm³": 174, "1e20 per cm³": 81.7, "1e21 per cm³": 25.5}, "defects_per_cm3_that_lower_it_by": {"a tenth": 3.8e+18, "half": 4.9e+19}, "with_1e20_defects_per_cm3": {"fall_at_300_K_percent": 63, "added_thermal_resistivity_at_300_K_m_K_per_kW": 7.7, "other_conductivities_W_per_m_K": {"across c, at 300 K": {"pure": 220, "with_defects": 81.3}, "along c, at 300 K": {"pure": 223, "with_defects": 82.6}, "at 200 K": {"pure": 367, "with_defects": 112}, "at 400 K": {"pure": 157, "with_defects": 66.1}, "at 600 K": {"pure": 97.0, "with_defects": 49.0}, "with boundaries that limit free paths to 20 nm, at 300 K": {"pure": 20.6, "with_defects": 13.6}, "with boundaries that limit free paths to 100 nm, at 300 K": {"pure": 58.6, "with_defects": 25.9}, "with boundaries that limit free paths to 1000 nm, at 300 K": {"pure": 138, "with_defects": 45.5}}, "below_which_half_of_the_heat_is_carried_by_relaxation_times_at_300_K": {"frequency_THz": {"pure": 3.4}, "free_path_nm": {"pure": 350}}, "mean_scattering_rates_of_phonons_at_300_K_per_ns": {"1 THz": {"by_the_defects": 0.33, "in_the_pure_crystal": 1.3}, "1.5 THz": {"by_the_defects": 1.7, "in_the_pure_crystal": 2.4}, "2 THz": {"by_the_defects": 5.6, "in_the_pure_crystal": 4.1}, "3 THz": {"by_the_defects": 34, "in_the_pure_crystal": 13}, "4 THz": {"by_the_defects": 140, "in_the_pure_crystal": 33}, "6 THz": {"by_the_defects": 98, "in_the_pure_crystal": 29}}}, "lowest_resonance": {"frequency_THz": 3.9}, "the_neighbours_of_the_empty_site": [{"to": "3 N", "distance_Å": 2.07}, {"to": "1 N", "distance_Å": 2.13}], "Ga's_neighbours_in_the_pure_crystal": [{"to": "4 N", "distance_Å": 1.95, "stretching_constant_eV_per_Å2": 7.9}]}}, "agreement": "At 300 K, 1e20 of these defects per cm³ lower the mean conductivity by 64% in r²SCAN, 62% in HSE06 and 63% in PBEsol. So the methods agree closely on the added resistivity, whose largest value is 1.11 times the smallest. The lowest resonance is at 4.1 THz in r²SCAN, 4.2 THz in HSE06 and 3.9 THz in PBEsol.", "structure": {"host": {"cell_in_Å": {"r²SCAN": {"a": 3.189, "c": 5.193}, "HSE06": {"a": 3.184, "c": 5.18}, "PBEsol": {"a": 3.181, "c": 5.182}}, "sites_in_r²SCAN": [["Ga", "2b", 0.3333, 0.6667, 0.0], ["N", "2b", 0.3333, 0.6667, 0.3768]], "starting_structure": "a calculated one from the Materials Project"}, "nearby_atoms_in_r²SCAN_in_Å_from_the_empty_site_with_x_along_a_and_y_in_the_plane_of_a_and_b": [["N", -1.73, -1.0, -0.69], ["N", 1.73, -1.0, -0.69], ["N", 0.0, 2.0, -0.69], ["N", 0.0, 0.0, 2.17], ["Ga", 1.56, -0.9, 2.55], ["Ga", 1.58, -0.91, -2.54], ["Ga", 0.0, 1.8, 2.55], ["Ga", 0.0, 1.82, -2.54], ["Ga", -1.56, -0.9, 2.55], ["Ga", -1.58, -0.91, -2.54], ["Ga", 1.58, -2.71, -0.01], ["Ga", -1.56, 2.72, -0.01], ["Ga", 3.14, -0.01, -0.01], ["Ga", 1.56, 2.72, -0.01], ["Ga", -3.14, -0.01, -0.01], ["Ga", -1.58, -2.71, -0.01], ["N", 0.0, 0.0, -3.26]]}, "notes": {"on all the methods": ["These values are for this defect alone, spread at random, with no clusters or precipitates. The higher concentrations may be far more than the crystal can dissolve.", "A charged defect comes with free carriers or with other defects that balance its charge, and their own scattering is left out, as is any heat that carriers conduct. For a shallow dopant, the free carriers can scatter more than the dopant does.", "The charge's pull on the ions is included only within the supercell. In 16 tests in r²SCAN, carrying it on to 11 Å by Coulomb's law typically raised the added resistivity by about 10% (from −4 to +21%), so it's probably a little low here, unless other charges screen that pull. The rates at the lowest frequencies typically rose by half, and at most nearly threefold, while some others fell. In 56 more tests it moved the lowest resonance by over 10% in about a tenth, and at most by a factor of two.", "Spin–orbit coupling is left out.", "In r²SCAN, the added resistivity at 1e20 per cm³ changes by 1.8% without the finest mesh of wavevectors, by relaxation times, and by 9.3% if the second neighbours' own force constants come from the strain alone.", "The pure crystal's own force constants and scattering rates were calculated once beforehand, in 599 core-hours, which the runs below leave out.", "VASP prints its BRMIX warning once in a charged cell's first, rough run, since that starts from neutral atoms' density. That one is harmless."]}, "run_times": ["r²SCAN relaxation in VASP, 6 runs (71 to 191 atoms): 207 to 2,887 s each on 32 vCPUs (AMD EPYC, Intel Xeon).", "r²SCAN relaxation in VASP (71 atoms): 202 s on 16 vCPUs (AMD EPYC).", "r²SCAN force constants in VASP, 2 runs (71 atoms): 1,337 to 2,064 s each on 16 vCPUs (AMD EPYC, Intel Xeon).", "the change in the force constants, and the supercell's stability, 4 runs: 2 s each on 4 vCPUs (AMD EPYC).", "r²SCAN force constants in VASP, 2 runs (191 atoms): 2,656 to 3,145 s each on 32 vCPUs (AMD EPYC, Intel Xeon).", "the T-matrix, and the Boltzmann equation in phono3py, 3 runs: 170 to 228 s each on 16 vCPUs (AMD EPYC, Intel Xeon).", "the scattering's phase shifts, for any resonances, 3 runs: 71 to 73 s each on 16 vCPUs (AMD EPYC, Intel Xeon).", "HSE06 relaxation in VASP (71 atoms): 624 s on 32 vCPUs (Intel Xeon).", "HSE06 force constants in VASP, 2 runs (71 atoms): 1,383 to 1,446 s each on 32 vCPUs (AMD EPYC).", "PBEsol relaxation in VASP (71 atoms): 168 s on 16 vCPUs (Intel Xeon).", "PBEsol force constants in VASP (71 atoms): 799 s on 16 vCPUs (AMD EPYC)."]}